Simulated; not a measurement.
{"formula": "BaHo2NiO5", "space_group": "Immm", "property": "magnetic ordering temperature, exchange couplings and magnons", "method": {"name": "r²SCAN linear response, with a classical Monte Carlo", "program": "Our DFT code and UppASD 6.0.2", "known_error": "On insulators it came within a fifth of the measured ordering temperature for 10 of 16 in our first test, but within a quarter for only 3 of 11 in a second, where it gave 0.5 to 5 times the measured one."}, "notes": ["The spins are turned slightly, with all the electrons free to relax, and the energy is mapped on E = −Σ J e·e over pairs of unit vectors, so a positive J favours parallel spins.", "The response is on a k-mesh of 72 points, with 192 empty bands and a smearing of 0.05 eV.", "The response leaves out the U with which the crystal was relaxed.", "The Curie–Weiss temperature is much rougher than an ordering temperature, and can have the wrong sign where couplings compete.", "A coupling's neighbours are the number of such pairs that an atom of its first site has, on average.", "With the same couplings, quantum spins S would have mean-field and Curie–Weiss temperatures (S + 1)/S times as large as these classical ones.", "For Cr, Mn, Fe and Ni, r²SCAN's couplings are about 1.1 to 1.7 times too strong (judging by Alaei et al., arXiv:2504.15764). Classical spins order too low, which partly hides that in the temperature.", "The remaining notes are on the crystal's structure and ground state.", "Ho is calculated as trivalent, with its 4f electrons held in the core, so their moment and levels are left out. Its PAW file is pslibrary's, regenerated with an added f projector that was set by agreement with VASP.", "In our tests on oxides of divalent Mn or Ni, the gap in r²SCAN with a U was mostly too narrow, by up to 1.8 eV.", "r²SCAN+U can choose the wrong magnetic order, or give one to a crystal that really has none."], "caution": "Some of these results are doubtful; see the notes after them.", "values": {"neel_temperature_without_4f_moments_K": null, "mean_field_temperature_without_4f_moments_K": 276, "curie_weiss_temperature_without_4f_moments_K": -260, "model_keeps_the_order": true, "magnon_bandwidth_meV": 78, "fastest_magnon_speed_km_per_s": 45, "mean_spins_with_what_they_induce_μB": {"Ni": 1.9}, "chief_couplings": [{"pair": "Ni–Ni", "distance_Å": 3.76, "neighbours": 2, "spins": "opposed", "J_meV": -34.3}, {"pair": "Ni–Ni", "distance_Å": 6.6, "neighbours": 8, "spins": "half opposed", "J_meV": -0.15}, {"pair": "Ni–Ni", "distance_Å": 7.51, "neighbours": 2, "spins": "parallel", "J_meV": 1.4}]}, "structure": {"cell": {"a": 3.756, "b": 5.73, "c": 11.287}, "sites": [["Ba", "2a", 0, 0, 0], ["Ho", "4j", 0.5, 0, 0.297], ["Ni", "2c", 0.5, 0.5, 0], ["O", "2d", 0.5, 0, 0.5], ["O", "8l", 0, 0.2398, 0.3497]], "relaxed_in": "r²SCAN+U (U = 2.4 eV on Ni)", "starting_structure": "a measured one from the Crystallography Open Database"}, "ground_state": {"method": "r²SCAN+U", "program": "our DFT code", "energy_above_hull_meV_per_atom": 9, "magnetic_order_without_4f_moments": "antiferromagnetic"}, "notes_on_the_results": {"notes": ["In this calculation it is an insulator. The 4f spins of Ho are left out, since those electrons are held in the core. So these results are for the other spins alone. In the real crystal the 4f spins couple to those, which can change the order, its temperature and its magnons, most where the other spins' own couplings are weak.", "All of one atom's couplings add up to: Ni +71.3 meV. In such a sum each counts as positive where it favours this order. The model fades them out between 7 and 14 Å, and each sum is of the faded ones, though the chief couplings are given whole. In the model, parallel spins lie 69 meV per spin above this order, with the structure held.", "This order isn't quite stable in the model, but cooling it in UppASD finds nothing that is lower by a thousandth of its energy.", "In a classical Monte Carlo (UppASD) it orders at 7.0 K, against 276 K in mean field. Its couplings of over a twentieth of the strongest join the spins only into chains. The Monte Carlo's figure then rests on what little holds the order together, and on the shape of the sample that was simulated, so it isn't given as a value. Whether and where the real crystal orders would also depend on quantum fluctuations and on the anisotropy, which is left out.", "The magnons are from linear spin-wave theory without anisotropy. The long waves' speed in the slowest direction couldn't be settled."]}, "run_times": {"this_property": ["Our DFT code, r²SCAN single point (18 atoms, 72 k-points, spin-polarised, light settings): 8 s on 16 vCPUs (AMD EPYC).", "Our DFT code, r²SCAN single point with exchange couplings (18 atoms, 72 k-points, spin-polarised): 1.9 min on 16 vCPUs (AMD EPYC).", "UppASD, classical Heisenberg Monte Carlo temperature scan with the model's ground state and spin waves (2 spins and 100 couplings per cell, supercells of some thousands of spins): 37 s on 16 vCPUs (AMD EPYC).", "Together these used 42 vCPU-minutes."]}}